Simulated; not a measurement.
{"formula": "MgB2C2", "space_group": "Cmce", "property": "point defect", "of": {"defect": "interstitial Mg"}, "method": {"name": "r²SCAN supercell at one k-point, searched from several starting structures in PBEsol, corrected for its size, and set against HSE06's band edges", "program": "VASP 6.6.1, with our DFT code for the band edges and the permittivity, and pydefect 0.10.1 for the correction", "known_error": "This sort of defect wasn't checked systematically, but donors' levels deeper than 0.1 eV were 0.4 eV from measured ones on average, and anion vacancies' 0.6 eV; formation energies were 0.5 eV off for Schottky and Frenkel pairs, nearly all in halides, and a like calculation of neutral oxygen vacancies was 0.8 eV off."}, "notes": ["Charges from +2 to 0 were calculated, in a supercell of 120 atoms whose images lie 10.3 Å apart. There, at one mean-value k-point, away from Γ, VASP relaxed six defect structures with PBEsol, and then, with r²SCAN, the best at each charge that the defect held. A relaxation stops, often at its first step in the second functional, once it is predicted to gain under 4 meV more in the first or 8 meV in the second, and that gain is counted. One that runs out of steps may have up to 50 meV left. The size correction (after Kumagai and Oba) uses a static permittivity of 9.4 to 14.5 by axis.", "Only its likeliest places were calculated, so a lower one may have been missed. Only the nearest neighbours are listed, so longer bonds may be left out.", "The remaining notes are on the crystal's structure and ground state.", "The gap in r²SCAN is typically 20 to 30% too narrow, by our tests."], "caution": "Some of these results are doubtful; see the notes after them.", "values": {"host_band_gap_eV": 1.89, "stable_charges": [2, 1, 0], "further_charges_may_be_stable": true, "transition_levels": [{"charges": "+2/+1", "above_valence_band_eV": 1.55, "below_conduction_band_eV": 0.34}, {"charges": "+1/0", "above_valence_band_eV": null, "below_conduction_band_eV": null}], "formation_energy_with_fermi_level_at_valence_band_top_eV": {"+2": -1.72, "+1": -0.16, "0": null}, "formation_energy_with_fermi_level_in_mid_gap_eV": 0.18, "growth_for_these_energies": {"favours_the_defect": "most", "chemical_potentials_from_elements_at_0_K_eV": {"Mg": 0.0}, "in_equilibrium_with": ["elemental Mg"]}, "opposite_growth": {"chemical_potentials_from_elements_at_0_K_eV": {"Mg": -0.78}, "in_equilibrium_with": ["elemental C", "solid MgB₁₂C₂ from the Materials Project"], "adds_to_formation_energy_eV": 0.78}, "unpaired_electrons": {"+2": 0, "+1": 1}}, "structure": {"cell": {"a": 10.881, "b": 9.429, "c": 7.413}, "sites": [["Mg", "8d", 0.1523, 0, 0], ["Mg", "8f", 0, 0.221, 0.4893], ["B", "8e", 0.25, 0.0941, 0.25], ["B", "8f", 0, 0.0883, 0.2242], ["B", "16g", 0.1278, 0.1592, 0.7448], ["C", "8e", 0.25, 0.4267, 0.25], ["C", "8f", 0, 0.0795, 0.7696], ["C", "16g", 0.1245, 0.1746, 0.2238]], "relaxed_in": "r²SCAN", "starting_structure": "a calculated one from the Materials Project"}, "ground_state": {"method": "r²SCAN", "program": "our DFT code", "energy_above_hull_meV_per_atom": 0, "magnetic_order": "none"}, "notes_on_the_results": {"notes": ["Aligned by the mean electrostatic potential, HSE06's valence-band top lies 0.53 eV below r²SCAN's, and its conduction-band bottom 0.06 eV above r²SCAN's, whose gap is 1.31 eV with the supercell's settings. Unless it is said below, a deep level stays put while those edges move, so its depth changes by that edge's shift.", "The level (+1/0) isn't given: a further electron may well be held like the one before it, but this method can't show how deeply. It isn't known whether the defect can turn negative. At a charge of +1 the electron has a wide orbital made of the band's own states, so that electron's energy is counted from the conduction-band bottom, and moves with it from r²SCAN to HSE06.", "At a charge of +2, it has 6 C at 2.23 to 2.46 Å and 6 B at 2.38 to 2.42 Å. At a charge of +1, with one unpaired electron, it has 6 C at 2.25 to 2.46 Å and 6 B at 2.39 to 2.42 Å.", "The following capture's numbers are only for information, and aren't settled, since a carrier has a wide orbital, which so small a cell confines. At a charge of +1 the defect can capture a hole from the valence-band top, which frees 1.55 eV. The atoms then move, by 0.4 amu^½ Å in mass-weighted distance, and give 0.09 eV to phonons, so the emission peaks at 1.47 eV. Of that relaxation, 0.05 eV is the correction for the cell's size, mostly for the ions' polarisation beyond it. The motion and its forces are only those within the cell. They relax too little within the cell for the phonons' energy to be told from noise, but by a classical estimate the band is 0.16 eV wide at half its height at 300 K. As it came, that energy is 81 meV, for a Huang–Rhys factor of 1.1, which is only for information. The two states' parabolas cross 6.3 eV up, which is the classical barrier to capture without light. Any error in HSE06's gap passes into these energies.", "These numbers aren't settled, and are only for information. With the Fermi level at the valence-band top, the formation energy came out at 1.68 eV or less at a charge of 0. A bound isn't a run's energy, but that of the next charge with a weakly bound carrier added.", "With the Fermi level less than 0.86 eV above the valence-band top its energy is below zero, so it would form until it had pushed the Fermi level back."]}, "run_times": {"this_property": ["Our DFT code, r²SCAN single point (40 atoms, 32 k-points): 12 s on 4 vCPUs (AMD EPYC).", "Our DFT code, HSE06 single point with band energies (40 atoms, 48 k-points, bands at 3 k-points): 4.1 min on 16 vCPUs (AMD EPYC).", "Our DFT code, r²SCAN single point with band energies (40 atoms, 48 k-points, bands at 4 k-points): 7 s on 16 vCPUs (AMD EPYC).", "Our DFT code, r²SCAN DFPT Γ-point phonons, permittivity and Born charges with their ground state (40 atoms, 72 k-points, further k-points of its own for the field's response): 3.1 min on 16 vCPUs (AMD EPYC).", "pydefect, finite-size charge corrections, 8 runs: 2 to 4 s each on 4 vCPUs, summing to 23 s.", "Its runs, timed or not, include those on the perfect crystal, and any on an element, but not those behind its hull of competing phases."]}}